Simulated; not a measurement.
{"material": "amorphous SiO₂/largely crystalline HfO₂ with an oxide layer of 50% Ge and 50% Zr", "family": "dipole layers between amorphous silica and largely crystalline hafnia", "design": {"dopant": "Ge", "codopant": "Zr", "share": 50}, "added_cations_1e14_per_cm2": {"Ge": 3.63, "Zr": 3.63}, "method": "Learned potentials made this structure. NEP89 quenched the two films, and PET-MAD relaxed them, and then, with every mass set to 25 u, melted the middle of the stack at 5000 K, held it at 3200 K for 4.5 ps, cooled it to 1400 K in 9 ps and then to 100 K, and relaxed it. r²SCAN at 500 eV (PAW, Γ point, dipole correction) then relaxed it for up to 12 steps, towards 0.12 eV/Å. Atoms tagged 0 stayed where the potentials put them, and those tagged 2 moved as one body. The undoped stacks' and crystalline oxides' values were calculated beforehand in the DFT code, with the same PAW files. A threshold shift is the vacuum step of a blank, which is the same stack with a layer of HfO₂, less this stack's.", "check_against_measurements": "This method missed its check: for six elements, differences between mean shifts were 0.32 V off, where 0.25 was allowed and predicting no change gives 0.44. That supports a large change's direction, and not its size. The other quantities are unchecked. No measured shift was compared for Ge. No measured shift was compared for Zr.", "limits": "There is no silicon channel, gate metal or fixed charge, and the layer was put at the interface by hand. The potentials have no explicit long-range electrostatics. PET-MAD's energies favour large dipoles more than r²SCAN's do, so it probably exaggerates differences between layers. The slab's free faces can set its gap. The melt's height is fixed by an assumed volume for each oxide, which the added thickness mostly repeats.", "note": "This is one small glass. Its step scatters from glass to glass by 0.6 to 1.2 V, depending on the layer, so only the mean of many is a prediction. A state's shares are as the DFT code divides it among the atoms, and another division would give other shares.", "zero_of_the_shifts": "The blank only adds HfO₂ to HfO₂, which should shift nothing, yet its vacuum step lies 0.26 ± 0.05 V from that of the stack with no layer, for an unknown cause. So the zero of these shifts is unsure by about that much, and those from the blank were mostly more negative than the measured ones. This layer's mean shift is negative from the blank and positive from the stack with no layer, so the calculation doesn't show which way it moves a threshold.", "threshold_shift_of_all_cells_V": {"mean": -0.046, "standard_error": 0.062, "cells": 127, "mean_from_the_stack_with_no_layer": 0.218}, "r2SCAN": {"vacuum_step_hafnia_less_silica_eV": -1.197, "slab_gap_eV": 4.473, "highest_filled_state_shares": {"Si": 0.0, "O": 0.95, "Hf": 0.05, "Ge": 0.0, "Zr": 0.0}, "lowest_empty_state_shares": {"Si": 0.0, "O": 0.39, "Hf": 0.3, "Ge": 0.1, "Zr": 0.2}, "threshold_shift_V": -0.044, "largest_force_left_eV_per_angstrom": 0.112, "dopants": {"Ge": {"effective_coordination_number": 4.4, "oxygen_bond_angstrom": 1.785, "share_of_its_oxygens_on_Si": 0.29, "share_of_its_oxygens_on_Hf": 0.53}, "Zr": {"effective_coordination_number": 5.03, "oxygen_bond_angstrom": 2.061, "share_of_its_oxygens_on_Si": 0.24, "share_of_its_oxygens_on_Hf": 0.67}}, "Si_O_Si_bridges": 43, "oxygens_on_one_Si": 10, "O_O_bonds": 0}, "structure_from_the_learned_potentials": {"cell_angstrom": [10.5, 10.5, 29.0], "elements": "Si Si O O O O Si Si O Si Si Si O O Si O O O O O Si Si Si O Si Si O O Si Si O Si O O O O O Si Si O O O O O O O O O O O Si O Si O O O Si O O O Si O O O O O O O O Si Si O O O O O Hf Hf Hf O O O Hf O O O O O Hf O Hf O Hf O O O O Hf O O Hf O Hf Hf Hf O O Hf Hf O Hf O O O O O Hf O O O O O Hf Hf Hf O Hf O Hf O O O O O O Hf O O O O O Hf O Hf Ge O Zr Zr O O O Zr Zr O O O O O O O Ge O O Ge O O Ge O", "tags": "111011101000100000101010100111110001000011100110010010100101111001100101112111111212122221212121122212221112112222121112212121122211112222221121111111111111111111111111", "positions_angstrom": [[2.619, 9.125, 12.619], [8.07, 1.142, 9.093], [1.806, 5.64, 9.422], [2.651, 1.291, 7.118], [9.135, 8.718, 17.926], [8.886, 8.385, 12.378], [6.296, 0.458, 12.981], [8.625, 1.405, 6.009], [6.402, 7.297, 12.562], [2.862, 2.906, 7.049], [1.826, 6.92, 8.402], [10.411, 3.842, 5.959], [4.935, 6.215, 14.517], [6.499, 3.457, 7.282], [7.624, 4.631, 7.326], [4.256, 3.054, 6.127], [7.015, 5.874, 6.502], [8.949, 10.359, 5.586], [10.314, 7.294, 14.429], [7.37, 8.236, 5.46], [10.263, 7.598, 12.831], [3.783, 0.12, 7.156], [2.142, 4.069, 9.661], [3.461, 9.398, 6.125], [7.368, 8.33, 11.765], [7.291, 8.768, 8.667], [8.755, 1.414, 7.652], [4.586, 3.864, 13.048], [9.189, 4.962, 12.403], [7.198, 4.01, 10.099], [9.763, 4.047, 15.542], [4.876, 6.963, 13.076], [2.096, 7.242, 5.255], [6.136, 8.044, 7.777], [7.091, 1.838, 5.523], [8.052, 1.674, 15.978], [9.135, 4.276, 6.872], [0.604, 6.722, 5.743], [6.324, 7.329, 6.313], [3.176, 3.6, 8.507], [1.144, 8.406, 12.51], [2.991, 9.594, 11.11], [7.297, 2.419, 9.725], [7.843, 4.937, 8.89], [9.776, 2.42, 5.377], [7.445, 8.081, 10.143], [1.663, 8.312, 9.205], [1.421, 3.504, 6.542], [3.222, 7.095, 7.578], [8.145, 4.438, 11.322], [3.409, 7.758, 6.1], [8.639, 8.682, 7.708], [4.42, 4.51, 11.577], [4.869, 7.239, 5.591], [9.062, 6.217, 19.564], [10.0, 7.893, 5.478], [8.78, 8.806, 6.059], [1.414, 0.393, 9.38], [7.026, 10.352, 8.914], [6.597, 9.722, 12.013], [0.477, 1.474, 10.113], [4.252, 6.087, 11.854], [0.856, 1.331, 11.677], [5.224, 0.85, 6.931], [3.758, 9.966, 8.617], [0.856, 3.026, 9.678], [5.651, 4.27, 10.534], [0.204, 5.249, 5.122], [0.657, 6.54, 7.36], [2.469, 9.68, 9.591], [5.748, 2.313, 6.41], [9.423, 1.011, 10.004], [5.617, 0.305, 14.5], [6.085, 2.492, 20.238], [7.99, 2.486, 23.872], [4.052, 9.83, 16.882], [7.528, 5.824, 18.2], [5.031, 4.249, 19.791], [5.01, 7.661, 19.672], [6.723, 7.789, 18.399], [3.98, 9.537, 19.636], [2.74, 5.99, 23.866], [10.257, 7.854, 19.652], [10.431, 2.488, 23.815], [3.308, 1.575, 15.898], [7.992, 5.984, 23.868], [2.733, 9.489, 23.87], [10.385, 7.741, 21.859], [9.136, 7.737, 23.445], [0.854, 2.083, 16.557], [6.549, 9.485, 22.345], [0.674, 2.567, 20.258], [9.137, 0.734, 23.447], [1.072, 5.993, 20.158], [7.662, 4.232, 22.056], [8.645, 4.003, 18.452], [1.184, 9.331, 20.08], [3.883, 0.737, 23.445], [5.135, 0.736, 21.861], [7.664, 0.733, 22.059], [5.259, 0.781, 16.489], [5.136, 7.735, 21.858], [3.883, 7.738, 23.442], [3.886, 4.238, 23.447], [2.522, 2.649, 17.701], [6.418, 9.458, 20.252], [1.27, 9.541, 16.34], [1.3, 5.99, 22.339], [1.634, 0.677, 15.28], [6.396, 5.903, 20.174], [6.55, 5.984, 22.344], [7.663, 7.737, 22.057], [5.135, 4.236, 21.862], [10.387, 0.737, 21.86], [3.846, 6.007, 20.05], [10.432, 5.989, 23.812], [2.472, 5.754, 18.538], [9.018, 9.542, 20.105], [3.16, 3.766, 19.292], [2.413, 7.741, 22.051], [2.414, 0.74, 22.054], [4.516, 1.788, 18.164], [6.548, 2.483, 22.345], [0.191, 0.683, 19.723], [1.297, 9.49, 22.34], [9.414, 1.239, 18.427], [5.287, 0.661, 19.694], [10.427, 9.49, 23.815], [1.3, 2.489, 22.342], [2.738, 2.489, 23.871], [5.304, 2.842, 15.416], [1.035, 7.538, 17.995], [5.643, 4.926, 17.986], [8.99, 6.524, 16.649], [5.174, 9.485, 23.813], [9.136, 4.234, 23.443], [5.18, 2.485, 23.819], [5.182, 5.989, 23.818], [7.985, 9.486, 23.878], [2.414, 4.239, 22.056], [0.922, 4.222, 18.14], [10.245, 4.412, 19.731], [10.386, 4.235, 21.857], [2.569, 9.254, 18.111], [0.587, 2.354, 13.024], [8.992, 9.604, 15.246], [10.127, 8.243, 16.214], [5.079, 4.766, 15.904], [1.938, 0.782, 18.542], [10.148, 3.714, 12.717], [8.288, 5.47, 13.659], [4.131, 2.127, 13.825], [9.454, 2.706, 17.032], [2.998, 3.917, 11.025], [3.851, 8.225, 13.172], [2.074, 2.528, 13.875], [5.195, 1.395, 12.293], [10.348, 1.202, 14.21], [3.238, 4.594, 16.838], [3.62, 7.45, 18.116], [8.67, 0.699, 14.685], [6.616, 0.132, 18.091], [7.137, 5.056, 16.172], [7.691, 9.342, 18.854], [10.169, 6.192, 11.993], [7.789, 1.086, 13.247], [8.676, 5.347, 15.343], [2.556, 10.396, 13.643]]}, "structure_after_r2SCAN": {"cell_angstrom": [10.5, 10.5, 29.0], "elements": "Si Si O O O O Si Si O Si Si Si O O Si O O O O O Si Si Si O Si Si O O Si Si O Si O O O O O Si Si O O O O O O O O O O O Si O Si O O O Si O O O Si O O O O O O O O Si Si O O O O O Hf Hf Hf O O O Hf O O O O O Hf O Hf O Hf O O O O Hf O O Hf O Hf Hf Hf O O Hf Hf O Hf O O O O O Hf O O O O O Hf Hf Hf O Hf O Hf O O O O O O Hf O O O O O Hf O Hf Ge O Zr Zr O O O Zr Zr O O O O O O O Ge O O Ge O O Ge O", "tags": "111011101000100000101010100111110001000011100110010010100101111001100101112111111212122221212121122212221112112222121112212121122211112222221121111111111111111111111111", "positions_angstrom": [[2.648, 9.13, 12.643], [8.081, 1.136, 9.092], [1.84, 5.652, 9.435], [2.651, 1.291, 7.118], [9.674, 8.929, 17.846], [8.948, 8.46, 12.379], [6.615, 0.575, 12.952], [8.625, 1.405, 6.009], [6.487, 7.401, 12.564], [2.862, 2.906, 7.049], [1.826, 6.92, 8.402], [10.411, 3.842, 5.959], [5.094, 6.344, 14.514], [6.499, 3.457, 7.282], [7.624, 4.631, 7.326], [4.256, 3.054, 6.127], [7.015, 5.874, 6.502], [8.949, 10.359, 5.586], [10.209, 7.105, 14.401], [7.37, 8.236, 5.46], [10.262, 7.586, 12.8], [3.783, 0.12, 7.156], [2.208, 4.092, 9.702], [3.461, 9.398, 6.125], [7.441, 8.406, 11.74], [7.291, 8.768, 8.667], [8.755, 1.414, 7.652], [4.77, 4.042, 13.078], [9.391, 4.895, 12.316], [7.312, 3.976, 10.112], [10.015, 4.211, 15.546], [4.968, 7.053, 13.072], [2.096, 7.242, 5.255], [6.136, 8.044, 7.777], [7.091, 1.838, 5.523], [8.353, 1.638, 15.978], [9.135, 4.276, 6.872], [0.604, 6.722, 5.743], [6.324, 7.329, 6.313], [3.176, 3.6, 8.507], [1.18, 8.368, 12.675], [2.96, 9.543, 11.108], [7.271, 2.403, 9.681], [7.843, 4.937, 8.89], [9.776, 2.42, 5.377], [7.494, 8.091, 10.135], [1.64, 8.328, 9.176], [1.421, 3.504, 6.542], [3.222, 7.095, 7.578], [8.448, 4.188, 11.237], [3.409, 7.758, 6.1], [8.639, 8.682, 7.708], [4.548, 4.619, 11.589], [4.869, 7.239, 5.591], [9.603, 6.337, 19.536], [10.0, 7.893, 5.478], [8.78, 8.806, 6.059], [1.427, 0.415, 9.422], [7.026, 10.352, 8.914], [6.723, 9.834, 11.949], [0.495, 1.492, 10.172], [4.336, 6.196, 11.832], [0.826, 1.321, 11.745], [5.224, 0.85, 6.931], [3.758, 9.966, 8.617], [0.93, 3.043, 9.777], [5.824, 4.367, 10.617], [0.204, 5.249, 5.122], [0.657, 6.54, 7.36], [2.462, 9.68, 9.585], [5.748, 2.313, 6.41], [9.439, 1.045, 10.004], [5.945, 0.434, 14.458], [6.614, 2.6, 20.207], [8.525, 2.602, 23.836], [4.597, 9.974, 16.87], [8.073, 5.945, 18.143], [5.581, 4.355, 19.75], [5.548, 7.784, 19.648], [7.28, 7.92, 18.382], [4.499, 9.655, 19.61], [3.275, 6.107, 23.83], [10.799, 7.962, 19.64], [10.967, 2.605, 23.779], [3.726, 1.685, 15.865], [8.527, 6.101, 23.831], [3.268, 9.606, 23.834], [10.92, 7.858, 21.822], [9.672, 7.854, 23.409], [1.281, 2.266, 16.586], [7.085, 9.602, 22.309], [1.22, 2.685, 20.203], [9.672, 0.851, 23.411], [1.599, 6.117, 20.139], [8.198, 4.348, 22.02], [9.153, 4.116, 18.388], [1.7, 9.456, 20.05], [4.419, 0.853, 23.409], [5.671, 0.852, 21.824], [8.2, 0.85, 22.023], [5.787, 0.949, 16.475], [5.671, 7.851, 21.822], [4.419, 7.855, 23.406], [4.421, 4.354, 23.411], [3.003, 2.794, 17.69], [6.937, 9.59, 20.224], [1.77, 9.636, 16.332], [1.835, 6.107, 22.303], [1.998, 0.825, 15.31], [6.921, 6.019, 20.126], [7.085, 6.101, 22.308], [8.199, 7.853, 22.021], [5.671, 4.352, 21.826], [10.922, 0.853, 21.823], [4.397, 6.121, 20.02], [10.968, 6.106, 23.776], [3.007, 5.879, 18.531], [9.53, 9.623, 20.065], [3.698, 3.89, 19.271], [2.949, 7.857, 22.015], [2.95, 0.856, 22.018], [5.015, 1.916, 18.129], [7.084, 2.599, 22.309], [0.707, 0.814, 19.672], [1.832, 9.606, 22.304], [9.898, 1.393, 18.419], [5.791, 0.778, 19.661], [10.963, 9.606, 23.779], [1.836, 2.605, 22.306], [3.274, 2.606, 23.835], [5.759, 3.005, 15.399], [1.561, 7.644, 17.968], [6.226, 4.941, 17.93], [9.599, 6.592, 16.758], [5.71, 9.602, 23.777], [9.672, 4.35, 23.407], [5.716, 2.602, 23.783], [5.718, 6.106, 23.782], [8.52, 9.602, 23.842], [2.95, 4.355, 22.02], [1.463, 4.393, 18.126], [10.764, 4.53, 19.679], [10.922, 4.351, 21.821], [3.117, 9.372, 18.052], [0.884, 2.46, 13.029], [9.591, 9.662, 15.139], [10.625, 8.312, 16.251], [5.555, 4.941, 15.874], [2.442, 0.892, 18.483], [10.658, 3.94, 12.651], [8.469, 5.241, 13.589], [4.516, 2.291, 13.861], [9.832, 2.793, 16.934], [3.149, 3.984, 11.019], [3.908, 8.276, 13.191], [2.43, 2.539, 13.796], [5.603, 1.639, 12.31], [10.642, 1.49, 14.358], [3.746, 4.72, 16.834], [4.169, 7.569, 18.089], [9.044, 0.725, 14.663], [7.115, 0.256, 18.072], [7.543, 5.606, 16.046], [8.204, 9.47, 18.822], [10.157, 6.265, 11.858], [8.176, 1.026, 13.197], [9.143, 5.668, 15.195], [2.598, 10.41, 13.623]]}, "run_times": ["melt and quench of 2 cells with the learned potential PET-MAD, 64 runs (168 atoms): 2,109 to 6,136 s each on 4 vCPUs (AMD EPYC, Intel Xeon).", "r²SCAN relaxation, 128 runs (168 atoms): 109 to 1,569 s each on 16 vCPUs (AMD EPYC, Intel Xeon).", "HSE06 single point, 4 runs (168 atoms): 424 to 1,477 s each on 16 vCPUs (AMD EPYC, Intel Xeon)."]}